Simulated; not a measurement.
{"formula": "Ir3Si2", "space_group": "P-3m1", "property": "vacancy", "of": {"defect": "Si vacancy", "charge": 0}, "method": {"name": "r²SCAN supercell, relaxed in a fixed cell", "program": "dft", "known_error": "In 25 pure metals the vacancy's energy was 0.3 eV from the measured one on average and up to 1.1 eV off; no alloy or metallic compound was checked, and of magnetic compounds only two oxides, whose O vacancies were 0.3 and 0.9 eV too high."}, "notes": ["It is in a supercell of 60 atoms that repeats every 9.5 Å.", "In the compound the chemical potential of Si is at most its element's, and wherever it is lower, the vacancy costs less by as much.", "The values leave out spin–orbit coupling."], "values": {"formation_energy_with_its_atom_put_in_its_element_eV": 3.55, "the_same_with_no_atom_moved_eV": 3.94, "element_as": "Si (space group Fd-3m)", "change_of_net_moment_muB": 0.0}, "structure": {"cell": {"a": 3.976, "c": 5.152}, "sites": [["Ir", "1a", 0, 0, 0], ["Ir", "2d", "1/3", "2/3", 0.3272], ["Si", "2d", "1/3", "2/3", 0.7952]], "relaxed_in": "r²SCAN", "starting_structure": "a calculated one from the Open Quantum Materials Database"}, "ground_state": {"method": "r²SCAN", "program": "dft", "energy_above_hull_meV_per_atom": 0, "magnetic_order": "none"}, "notes_on_the_results": {"notes": ["Relaxing moves the nearest atoms: 8 Ir by between 0.08 Å inwards and 0.03 Å outwards.", "A learned potential (PET-OMat) gave DFT its first guess, and found no other low minimum by pushing the atoms around this vacancy."]}, "run_times": {"this_property": ["The learned potential PET-OMat, relaxations of a supercell with a vacancy (59 atoms, 1 defect position): 26 s on 16 vCPUs (AMD EPYC).", "r²SCAN relaxation in a fixed cell, 2 runs (3×3×3 k-mesh): 79 s (59 atoms, 5 steps) and 3.2 min (60 atoms, 4 steps) on 4 vCPUs.", "r²SCAN single point, 5 runs: from 3 s (5 atoms, 324 k-points) to 2.0 min (59 atoms, 3×3×3 k-mesh, spin-polarised) on 4 vCPUs, summing to 5.5 min.", "r²SCAN single point (59 atoms, 196 k-points): 58 s on 16 vCPUs (AMD EPYC 9R45).", "Together these used 63 vCPU-minutes.", "Its runs, timed or not, include those on the perfect crystal, but not any shared ones behind its element's energy."]}}